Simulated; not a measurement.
{"formula": "C19H17Cl2PPd", "space_group": "P-1", "property": "spin–orbit splittings at the band edges", "method": {"name": "r²SCAN with spin–orbit coupling", "program": "dft", "known_error": "In our tests on 11 semiconductors with no atom heavier than tellurium, r²SCAN's split-off energies were typically 5% under the measured ones (in Carrier and Wei, arXiv:cond-mat/0403409), while its gaps are usually too narrow, and its spin splittings have had only one test against measurement (Sakano et al., arXiv:1205.3005)."}, "notes": ["The bands, and so the gap, were made self-consistent with spin–orbit coupling, with no atom moved.", "The crystal has an inversion, which with time reversal keeps every level twofold, so no band's spins are split.", "Coordinates of k are in the reciprocal axes of the conventional cell.", "The remaining notes are on the crystal's structure and ground state.", "In a crystal of molecules, the gap in r²SCAN+rVV10 was typically 35 to 45% narrower than by G₀W₀ in our tests."], "structure": {"cell": {"a": 9.208, "b": 10.127, "c": 10.625, "alpha": 100.09, "beta": 97.29, "gamma": 112.95}, "sites": [["Pd", "2i", 0.1627, 0.1749, 0.0513], ["C", "2i", 0.0266, 0.5897, 0.1533], ["C", "2i", 0.072, 0.4784, 0.1736], ["C", "2i", 0.0935, 0.3347, 0.5583], ["C", "2i", 0.1176, 0.2194, 0.5969], ["C", "2i", 0.1441, 0.7329, 0.1706], ["C", "2i", 0.1435, 0.3777, 0.4482], ["C", "2i", 0.1906, 0.1455, 0.5236], ["C", "2i", 0.2186, 0.3053, 0.3753], ["C", "2i", 0.2356, 0.5098, 0.2126], ["C", "2i", 0.2395, 0.1867, 0.4128], ["C", "2i", 0.3066, 0.7647, 0.2093], ["C", "2i", 0.3094, 0.8979, 0.7219], ["C", "2i", 0.3334, 0.8266, 0.6074], ["C", "2i", 0.3531, 0.6538, 0.2307], ["C", "2i", 0.3442, 0.8616, 0.839], ["C", "2i", 0.3925, 0.7199, 0.6105], ["C", "2i", 0.4038, 0.7551, 0.8421], ["C", "2i", 0.4292, 0.6836, 0.7277], ["C", "2i", 0.4937, 0.5687, 0.7314], ["P", "2i", 0.2849, 0.3574, 0.2308], ["H", "2i", 0.0196, 0.6338, 0.8421], ["H", "2i", 0.0365, 0.3925, 0.6147], ["H", "2i", 0.1, 0.4348, 0.8778], ["H", "2i", 0.1084, 0.8194, 0.153], ["H", "2i", 0.0796, 0.1866, 0.6833], ["H", "2i", 0.1247, 0.4683, 0.4198], ["H", "2i", 0.2061, 0.053, 0.5511], ["H", "2i", 0.2629, 0.9809, 0.7214], ["H", "2i", 0.2916, 0.1256, 0.3543], ["H", "2i", 0.3053, 0.8528, 0.5151], ["H", "2i", 0.324, 0.9163, 0.928], ["H", "2i", 0.3984, 0.876, 0.222], ["H", "2i", 0.4105, 0.6643, 0.5209], ["H", "2i", 0.4309, 0.7267, 0.9333], ["H", "2i", 0.4804, 0.6804, 0.2591], ["H", "2i", 0.4509, 0.4862, 0.6375], ["H", "2i", 0.455, 0.5121, 0.808], ["Cl", "2i", 0.0217, 0.9826, 0.8512], ["Cl", "2i", 0.3269, 0.3211, 0.9395]], "relaxed_in": "r²SCAN+rVV10", "starting_structure": "a measured one from the Crystallography Open Database"}, "values": {"r²SCAN_gap_without_the_coupling_eV": 2.39, "r²SCAN_gap_with_the_coupling_eV": 2.36, "valence_top_at": "zone-boundary point k = (0.5, 0, 0)", "conduction_bottom_at": "zone-boundary point k = (0.5, −0.5, 0.5)", "valence_spin_splitting_meV": 0, "valence_spin_splitting_coefficient_α_eV_Å": 0, "conduction_spin_splitting_meV": 0, "conduction_spin_splitting_coefficient_α_eV_Å": 0}, "ground_state": {"method": "r²SCAN+rVV10", "program": "dft", "energy_above_hull_meV_per_atom": 140, "magnetic_order": "none"}, "notes_on_the_results": {"notes": ["Without the coupling, neither edge is a threefold level that lies clear of the other bands, so no split-off energy is given."]}, "run_times": {"this_property": ["r²SCAN single point, 2 runs (80 atoms): 10 s (18 k-points) and 19 s (48 k-points) on 16 vCPUs (AMD EPYC).", "r²SCAN single point with band energies, 2 runs (80 atoms, 18 k-points): 18 s (bands at 38 k-points) and 21 s (bands at 45 k-points) on 16 vCPUs (AMD EPYC).", "r²SCAN+SOC single point with band energies (80 atoms, 18 k-points, with a search for the band edges over many further k-points): 35 s on 16 vCPUs (AMD EPYC).", "Together these used 27 vCPU-minutes."]}}